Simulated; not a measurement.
{"formula": "C11H18F3NO3", "space_group": "P2_1/m", "property": "refractive index and optical absorption", "method": {"name": "r²SCAN+rVV10 by independent particles, moved to HSE06's gap, without excitons, local fields, phonons or spin–orbit coupling", "program": "dft", "known_error": "In our tests on three crystals of molecules or rare-gas atoms the refractive index was 6 to 9% too high, partly because their relaxed cells are denser than the measured ones."}, "notes": ["The onsets rest on HSE06's gap, which is too narrow in such crystals, and leave out excitons, which lower a real edge and so take back much of that error, or reverse it. In our two tests, that gap lay 0.3 and 0.4 eV above the measured edge of absorption.", "Coordinates of k are in the reciprocal axes of the conventional cell.", "The remaining notes are on the crystal's structure and ground state.", "In a crystal of molecules, the gap in r²SCAN+rVV10 was typically 35 to 45% narrower than by G₀W₀ in our tests."], "structure": {"cell": {"a": 6.513, "b": 8.979, "c": 10.931, "beta": 100.55}, "sites": [["C", "2e", 0.0917, 0.25, 0.0671], ["C", "2e", 0.582, 0.25, 0.5798], ["C", "2e", 0.9187, 0.25, 0.948], ["C", "4f", 0.1856, 0.0733, 0.6204], ["C", "4f", 0.3829, 0.1038, 0.7159], ["C", "4f", 0.4081, 0.5154, 0.8165], ["C", "4f", 0.4226, 0.6099, 0.3452], ["H", "2e", 0.2332, 0.25, 0.8203], ["H", "2e", 0.4977, 0.25, 0.8571], ["H", "4f", 0.0462, 0.0929, 0.6603], ["H", "4f", 0.1756, 0.1392, 0.5358], ["H", "4f", 0.1891, 0.5437, 0.5939], ["H", "4f", 0.2691, 0.5224, 0.8587], ["H", "4f", 0.2837, 0.612, 0.2715], ["H", "4f", 0.43, 0.623, 0.7747], ["H", "4f", 0.4191, 0.5108, 0.4022], ["H", "4f", 0.4567, 0.5073, 0.1111], ["O", "2e", 0.5882, 0.25, 0.469], ["O", "2e", 0.7374, 0.25, 0.9686], ["O", "2e", 0.9817, 0.25, 0.8466], ["N", "2e", 0.3707, 0.25, 0.7834], ["F", "2e", 0.2849, 0.25, 0.04], ["F", "4f", 0.0774, 0.1291, 0.1382]], "relaxed_in": "r²SCAN+rVV10", "starting_structure": "a measured one from the Crystallography Open Database"}, "values": {"refractive_index_at_long_wavelengths": 1.53, "electronic_permittivity": 2.34, "refractive_index_at_589_nm": 1.54, "refractive_index_at_589_nm_by_polarisation": {"along b": 1.51, "at 35° from a": 1.52, "at 25° from c": 1.59}, "birefringence_at_long_wavelengths": 0.071, "birefringence_at_589_nm": 0.076, "abbe_number": 69, "onset_of_direct_absorption_at_1_per_μm_eV": 6.05, "onset_above_band_gap_eV": 0.51, "onset_of_direct_absorption_at_10_per_μm_eV": 6.1, "direct_absorption_at_589_nm_per_μm": 0, "efficiency_of_an_ideal_solar_cell_0.5_μm_thick_by_direct_absorption_percent": 0.0}, "ground_state": {"method": "r²SCAN+rVV10", "program": "dft", "energy_above_hull_meV_per_atom": 179, "magnetic_order": "none"}, "notes_on_the_results": {"notes": ["Every transition is moved up by 1.39 eV, which makes the least direct gap 5.54 eV, as in HSE06. That is also its band gap.", "The transition across r²SCAN+rVV10's least direct gap, at the zone-boundary point k = (0, 0, 0.5), is forbidden or nearly so: its Kane energy 2|p|²/m is under 0.01 eV. The first transition at that point whose mean Kane energy is 1 eV or more lies 2.23 eV higher.", "Direct absorption that is under 1 per μm, but can still matter in a thick piece, begins at the least direct gap of 5.54 eV.", "The polarisations' onsets lie close together: their spread, from where one reaches 1 per μm to where all do, is 0.07 eV.", "Up to 13 eV, the mean ε₂, smoothed by 0.1 eV, has peaks of 0.27 at 6.1 eV, 2.2 at 7.8 eV, 0.74 at 8.8 eV and 1.5 at 10.9 eV.", "The remaining notes are on the crystal's structure and ground state.", "Its volume ends 6% smaller than in the measured structure from which it began. The calculation leaves out thermal and zero-point expansion."]}, "run_times": {"this_property": ["HSE06 single point with band energies (72 atoms, 12 k-points, bands at 6 k-points): 77 s on 16 vCPUs (Intel Xeon).", "r²SCAN+rVV10 single point with independent-particle optics (72 atoms, 36 k-points, 267 bands, k·p interpolation between the k-points): 41 s on 16 vCPUs (AMD EPYC).", "r²SCAN+rVV10 single point with independent-particle optics (72 atoms, 36 k-points, 1 k-point for the optics, 104 empty bands): 35 s on 16 vCPUs (Intel Xeon).", "Together these used 41 vCPU-minutes."]}}